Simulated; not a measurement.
{"formula": "SrSiO3", "space_group": "P2_1/c", "property": "effective masses", "method": {"name": "r²SCAN without spin–orbit coupling or phonons, as the bare bands' conductivity masses, averaged over each edge's carriers at 300 K", "program": "The DFT code and BoltzTraP2 26.3.1"}, "notes": ["A carrier's mass is the harmonic mean over directions.", "The distance to the next band is the least at one k-point, among the states within 0.1 eV of the edge.", "Values are capped at 50 mₑ. A heavier mass is only rough, and the interpolation's noise can make it far too light.", "Coordinates of k are in the reciprocal axes of the conventional cell.", "The remaining notes are on the crystal's structure and ground state.", "The measured crystal that matches it was made under high pressure, and may be only metastable at normal pressure.", "A real form can lie above another if it is made at high pressure or temperature. DFT can also misrank two forms, as r²SCAN puts rutile above anatase, and hcp Co above bcc.", "The gap in r²SCAN is typically 20 to 30% too narrow, by our tests."], "caution": "Some of these results are doubtful; see the notes after them.", "structure": {"cell": {"a": 7.476, "b": 6.079, "c": 13.487, "beta": 117}, "sites": [["Sr", "4e", 0.2151, 0.0994, 0.1256], ["Sr", "4e", 0.2564, 0.5906, 0.3403], ["Si", "4e", 0.1585, 0.0879, 0.4081], ["Si", "4e", 0.4504, 0.6498, 0.1182], ["O", "4e", 0.012, 0.6163, 0.8528], ["O", "4e", 0.0564, 0.1761, 0.8996], ["O", "4e", 0.3073, 0.0894, 0.3442], ["O", "4e", 0.3176, 0.0595, 0.5422], ["O", "4e", 0.3978, 0.6291, 0.547], ["O", "4e", 0.4334, 0.6741, 0.2312]], "relaxed_in": "r²SCAN", "starting_structure": "a measured one from the Crystallography Open Database"}, "values": {"electron_mass_mₑ": 0.45, "electron_masses_by_direction_mₑ": {"at 20° from the normal to the bc plane": 0.43, "along b": 0.45, "at 20° from c": 0.46}, "electron_density_of_states_mass_mₑ": 0.44, "effective_density_of_conduction_states_at_300_K_per_cm3": 7.3e+18, "conduction_bottom_at": "Γ", "distance_to_the_next_conduction_band_eV": 1.01, "hole_mass_mₑ": 9.4, "hole_masses_by_direction_mₑ": {"along b": 3.7, "at 7° from c": 24, "at 7° from the normal to the bc plane": "over 50"}, "hole_density_of_states_mass_mₑ": 11, "effective_density_of_valence_states_at_300_K_per_cm3": 9.1e+20, "valence_top_at": "zone-boundary point k = (0.5, 0, 0)", "distance_to_the_next_valence_band_eV": 0.0}, "ground_state": {"method": "r²SCAN", "program": "dft", "energy_above_hull_meV_per_atom": 26, "magnetic_order": "none"}, "notes_on_the_results": {"notes": ["Holes, whose edge lies at the zone-boundary point k = (0.5, 0, 0): 3.71 mₑ along b, 23.7 at 7° from c and 140 at 7° from the normal to the bc plane, with a harmonic mean of 9.40. Their density-of-states mass, with all bands and valleys, is 11.0 mₑ. At the edge's own wavevector, the next band lies 0.02 eV lower. Among the states within 0.1 eV of the edge, that vertical distance falls to zero.", "The remaining notes are on the crystal's structure and ground state.", "The crystal lies 26 meV per atom above another structure of this formula, a measured one (COD 2006166) in space group C2/c."], "on_the_method": {"known_error": "We have no test on bands as narrow as its holes', whose masses depend strongly on the functional, and whose real carriers often hop as small polarons, while in our tests the electrons' masses of 12 semiconductors were 8% off HSE06's."}}, "run_times": {"this_property": ["r²SCAN single point with band energies, 5 runs (40 atoms, 18 k-points): from 15 s (bands at 35 k-points) to 2.1 min (bands at 230 k-points) on 16 vCPUs, summing to 6.1 min.", "BoltzTraP2, band interpolation and Boltzmann transport (40 atoms, 10 bands, 423 irreducible k-points): 7 s on 4 vCPUs (AMD EPYC).", "Together these used 98 vCPU-minutes."]}}